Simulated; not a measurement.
{"fragment": "Co(acac)2", "formula": "CoC10H14O4", "covered_by": "Co*, 32 in the cell, or 20.5 a nm²", "abbreviations": {"acac": "acetylacetonate, C5H7O2"}, "face": "CoSi(100)", "about": "Part of a network of reactions for the thermal atomic layer deposition of CoSi on itself. The slab was cut from the crystal at rev-vdW-DF2's lattice (a = 4.419 Å), and is 7.5 Å thick, with its lowest 50% of atoms held and Co and Si outermost. In rev-vdW-DF2 it had the lowest surface energy, by only 1 to 3%, of 29 endings of 6 low-index faces that aren't polar, each in its smallest cell, at chemical potentials midway between those of the film's equilibria with its two neighbouring solids. In rev-vdW-DF2's tests of this slab with Cl, CO and an adatom, a finer k-mesh than the energies' moved an energy of adsorption by up to 0.008 eV (0.5%), a wider cell (where the site was the same) by 0.005 eV (0.3%), and more held layers by 0.01 eV (0.7%), where the percentages are of those energies' mean size. The clean slab has no moment in rev-vdW-DF2, but r²SCAN+rVV10 has a magnetic state that is 20 meV an atom lower, which isn't used.", "method": "Plane-wave PAW DFT in our DFT code. rev-vdW-DF2 made the structures and vibrations, from starts that learned potentials proposed, and r²SCAN+rVV10, optB88-vdW and RPBE are single points on those structures. optB88-vdW is close kin to rev-vdW-DF2, so their agreement shows little. RPBE has no dispersion, so it binds large fragments too weakly, to the slab and to each other. A star marks what is adsorbed. Energies are electronic, with no zero-point energy unless they say so. PET-MAD ran with D3 dispersion. The slab is Co64Si64, with its lowest 64 atoms held, in a cell of 1.56 nm² by 27.5 Å, with a dipole correction. Its k-mesh is 2×2 shifted for structures and 2×2 shifted for energies, which are extrapolated from a Gaussian smearing of 0.2 eV. Each energy had a search for lower electronic states. rev-vdW-DF2's also tested for a magnet, and the other methods have spin only where it found one. In a bond or a structure the slab's atoms are marked (s) and the layer's (l), and z is from the slab's highest atom under the layer alone. Atoms count as bonded within 1.22 times the sum of their covalent radii plus 0.1 Å, and hollows of different stacking aren't told apart. Wavenumbers are with the slab held still, so by the reduced mass the stretch of a bond to one of its atoms is too low, by up to about half where that atom is much the lighter. The layer is held still too, so the stretch of a heavy atom's bond to one of its light atoms can be several times too low. The layer serves as the surface. Its atoms stay near their places in the lowest arrangement found in which all touch the slab, and none of the slab's moves by over about 1.8 Å. Each energy is taken against that layer alone. Whatever the equation names is added to the whole layer. Whether such a layer would form, or last at a process's temperature, isn't tested here.", "the_layer_alone_in_rev-vdW-DF2": {"copies_by_their_bonds": {"Co to 1 Co and 1 Si": 16, "Co to 2 Co and 3 Si": 8, "Co to 3 Co and 2 Si": 8}, "contacts_of_bonding_length_between_copies": {"Co–Co": 96}}, "known_errors": ["Against 9 binding energies of H, O and small molecules on Ru, Rh and Ir, derived from measurements, the mean absolute error was 0.33 eV (29% of the mean size) in rev-vdW-DF2, 0.49 (43%) in r²SCAN+rVV10, 0.33 (29%) in optB88-vdW and 0.29 (25%) in RPBE. In rev-vdW-DF2, all of them were too strong. RPBE's error is mostly that of NH₃ and two alkanes, which it binds too weakly or not at all. In rev-vdW-DF2, 7 differences between them of over 0.2 eV (0.61 on average) were 25% off, and 100% had the right sign. So rev-vdW-DF2 missed our pass mark (0.2 eV and 25%, with differences under 50% off and 85% right in sign). Trends between faces are barely tested. No measured case had a halogen, a precursor or a large ligand, or was on Mo or a compound.", "In all 26 whole reactions that were checked against tabulated enthalpies (of metal halides, carbonyls and RuO₄), all four methods put the way from the gaseous precursor to the film too far uphill, by a mean 1.6 to 1.9 eV a molecule (47% to 57% of the mean size). Their spread doesn't show this error, and how it's shared among the steps is unknown.", "That check is of clean faces. Among spectators only two values were checked, water's binding among O on Ru and CO's barrier to burning among O on Rh (with 0.44 of a layer, against the measured 0.5), and the mean absolute error was 0.18 eV (20% of the mean size) in rev-vdW-DF2, 0.33 (37%) in r²SCAN+rVV10, 0.18 (21%) in optB88-vdW and 0.27 (30%) in RPBE. These are too few for a pass.", "A lower arrangement may exist. A fragment that is no step's reactant has seldom had such a start.", "Of 161 random states and tops on covered faces, a search twice as long from another seed found one lower by over 0.1 eV for 29 (18%), by 1.12 eV at most, and only a higher one for 25. It found one for 1 of the 2 that had none.", "In 14 random cases with no spin in the narrower cells, VASP's r²SCAN+rVV10 gave the saddles' heights over their two ends within 0.008 eV of this program's on average (1.0% of their mean size), and 0.04 eV at worst."], "search": "The learned potential PET-MAD relaxed 112 starts, and then 96 changes to the lowest. The starts brought the free molecule down onto the layer, and as that could bond its centre to the surface, 72 more were docked. Another learned potential relaxed the lowest again, with more starts. DFT relaxed 4 of the proposed structures.", "reaction": "Co(acac)2(g) → Co(acac)2*", "its_energy_eV": {"covered": {"rev-vdW-DF2": -3.85, "optB88-vdW": -3.82, "RPBE": -0.17, "range": "3.68 eV, 141% of their mean size (0.03 eV without RPBE)", "signs": "agree"}, "clean": {"rev-vdW-DF2": -2.9, "optB88-vdW": -3.03, "RPBE": -0.23}}, "rise_from_the_clean_face_eV": {"rev-vdW-DF2": -0.95, "optB88-vdW": -0.79, "RPBE": 0.06, "range": "1.01 eV, 168% of their mean size (0.16 eV without RPBE)", "signs": "differ, but only by RPBE's"}, "in_rev-vdW-DF2": {"bonded": "Co to 2 Co; C to 1 Co (×4); O to 2 Co; C to 2 Co; O to 1 Co (×2)", "bonded_on_the_clean_face": "Co to 1 Co and 1 Si; O to 1 Co; C to 1 Co", "bonds_to_the_slab_Å": {"Co1–Co(l)": [2.5, 2.72], "C6–Co(l)": [2.05], "O7–Co(l)": [2.0, 2.09], "C8–Co(l)": [2.18, 2.25], "C10–Co(l)": [1.99], "O15–Co(l)": [1.91], "C20–Co(l)": [2.02], "O21–Co(l)": [2.0], "C22–Co(l)": [2.1]}, "own_bonds_Å": {"C2–C6": 1.51, "Co1–O7": 1.92, "C6–O7": 1.42, "C6–C8": 1.45, "C8–C10": 1.45, "C10–C11": 1.51, "Co1–O15": 1.88, "C10–O15": 1.38, "C16–C20": 1.51, "Co1–O21": 1.88, "C20–O21": 1.35, "C20–C22": 1.46, "C22–C24": 1.43, "C24–C25": 1.5, "Co1–O29": 1.86, "C24–O29": 1.28}, "bader_charge_e": -1.17, "bader_charges_e": {"Co1": 0.97, "C2": 0.03, "C6": 0.36, "O7": -1.06, "C8": -0.17, "C10": 0.42, "C11": 0.04, "O15": -1.02, "C16": 0.03, "C20": 0.47, "O21": -1.04, "C22": -0.16, "C24": 0.74, "C25": 0.02, "O29": -1.08}, "work_function_eV": {"the_layer_alone": 5.01, "with_it": 4.12}, "moment_of_the_cell_μB": {"the_layer_alone": 54.99, "with_it": 52.46}, "wavenumbers_cm-1": "63 83 93 97 123 131 144 154 166 179 186 212 215 222 229 233 252 263 265 284 320 335 340 352 371 386 411 435 449 474 476 541 550 568 621 661 666 783 789 797 842 856 907 934 972 987 990 993 996 1003 1005 1042 1123 1137 1208 1213 1217 1257 1339 1341 1342 1344 1378 1387 1406 1406 1408 1408 1415 1416 1423 1424 1446 2897 2907 2914 2931 2967 2988 2988 2989 3016 3026 3028 3030 3033 3042", "structure_Å": "Co1 0.00 0.00 3.87; C2 -2.66 2.74 4.78; H3 -2.24 3.66 4.35; H4 -2.13 2.51 5.72; H5 -3.72 2.93 5.02; C6 -2.52 1.59 3.82; O7 -1.20 1.41 3.37; C8 -3.28 0.38 4.05; H9 -4.23 0.50 4.57; C10 -2.76 -0.98 4.05; C11 -3.50 -2.02 4.86; H12 -3.22 -1.93 5.92; H13 -3.22 -3.03 4.51; H14 -4.58 -1.91 4.75; O15 -1.41 -1.24 4.02; C16 3.47 2.10 4.88; H17 3.34 1.99 5.97; H18 3.13 3.11 4.59; H19 4.54 2.01 4.64; C20 2.67 1.04 4.18; O21 1.35 1.30 4.08; C22 3.15 -0.34 4.24; H23 4.20 -0.44 4.55; C24 2.31 -1.43 4.59; C25 2.90 -2.71 5.13; H26 2.85 -2.68 6.23; H27 3.95 -2.83 4.82; H28 2.31 -3.57 4.78; O29 1.03 -1.38 4.57; Co(l) -0.91 -1.63 2.21; Co(l) 0.72 -0.15 1.26; Co(l) -3.88 1.63 2.28; Co(l) -0.21 2.60 2.10; Co(l) -1.50 0.76 1.40; Co(l) -3.32 -0.72 2.16; Co(l) 2.19 1.55 2.28; Co(l) 3.08 -0.73 2.18"}, "notes": ["Each method takes the free molecule at its own lowest spin, with 1 unpaired electron in rev-vdW-DF2, but 3 in r²SCAN+rVV10. On the surface they all began from rev-vdW-DF2's spin, so one that favours another may bind it too weakly, by up to several tenths of an eV."], "doubts": ["Some of these results are doubtful; see the notes after them."], "notes_on_the_results": {"doubts": ["Co(acac)2* has a moment, but r²SCAN+rVV10 would make the whole slab a magnet. So that method ran without spin, and its energy includes rev-vdW-DF2's change with spin, of -5.52 eV.", "Co(acac)2* has a moment in RPBE that differs from rev-vdW-DF2's by over 2 μB, so that energy may include the slab's own magnetism.", "The layer alone has a moment, but r²SCAN+rVV10 would make the whole slab a magnet. So that method ran without spin, and its energy includes rev-vdW-DF2's change with spin, of -6.51 eV."]}, "run_times": ["a search for a fragment's layers with the learned potential PET-MAD (165 atoms): 9,446 s on 16 vCPUs (AMD EPYC).", "anneals by molecular dynamics, and relaxations with a learned potential, and not DFT (160 atoms): 124 s on one shared H100.", "relaxations with a learned potential, and not DFT, 2 runs (160 to 189 atoms): 2 to 55 s each on one shared H100.", "rev-vdW-DF2 relaxation of a slab in our DFT code, 8 runs (160 to 189 atoms): 483 to 2,296 s each on 16 vCPUs (AMD EPYC, Intel Xeon).", "rev-vdW-DF2 single point on a slab in our DFT code, with a search for lower electronic states, 7 runs (160 to 189 atoms): 71 to 1,157 s each on 16 vCPUs (AMD EPYC, Intel Xeon).", "a search for a fragment's poses with the learned potential PET-MAD (189 atoms): 5,916 s on 16 vCPUs (Intel Xeon).", "r²SCAN+rVV10 single point on a slab in our DFT code, with a search for lower electronic states, 2 runs (160 to 189 atoms): 435 to 504 s each on 16 vCPUs (Intel Xeon).", "optB88-vdW single point on a slab in our DFT code, with a search for lower electronic states, 2 runs (160 to 189 atoms): 608 to 4,355 s each on 16 vCPUs (AMD EPYC, Intel Xeon).", "RPBE single point on a slab in our DFT code, with a search for lower electronic states, 2 runs (160 to 189 atoms): 1,016 to 1,349 s each on 16 vCPUs (AMD EPYC, Intel Xeon).", "rev-vdW-DF2 force constants of an adsorbate by finite differences in our DFT code, 5 runs (189 atoms): 2,418 to 6,847 s each on 16 vCPUs (AMD EPYC, Intel Xeon)."]}